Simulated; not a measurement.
{"formula": "Na2Mn(SO4)2", "space_group": "C2/c", "property": "magnetic ground state among collinear orders", "method": {"name": "r²SCAN+U (U = 1.7 eV on Mn)", "program": "dft", "known_error": "On oxides and halides with a U in our tests, it told rightly whether a magnet has a net moment or is an antiferromagnet in 158 of 184, missed measured ordered moments by 0.3 μB on average, and gave an order to 10 of 11 that really have none. Its competing phases and elements may have used one too. Put on one zero, their energies agreed within 0.13 meV per atom in nine of ten, but about one magnetic run in fifty ended in another state."}, "notes": ["The moments are spins alone, and a site's is that within a sphere whose radius is about 0.4 of its atom's shortest bond.", "In our tests on oxides of divalent Mn or Ni, the gap in r²SCAN with a U was mostly too narrow, by up to 1.8 eV."], "caution": "Some of these results are doubtful; see the notes after them.", "values": {"magnetic_order": "antiferromagnetic", "kind_of_order_is_decided_in_this_method": true, "net_moment_μB_per_formula_unit": 0.0, "site_moments_μB": {"Mn": [4.28, -4.28]}, "list_of_orders": [{"order": "the ground state's order (spins opposed in none of the Mn–Mn pairs at 4.52 Å and all at 5.68 Å)", "energy_meV_per_magnetic_atom": -3.3}, {"order": "spins opposed in half of the Mn–Mn pairs at 4.52 Å and all at 5.68 Å", "energy_meV_per_magnetic_atom": -2.6}, {"order": "spins opposed in half of the Mn–Mn pairs at 4.52 Å and half at 5.68 Å", "energy_meV_per_magnetic_atom": -2.5}, {"order": "spins opposed in all of the Mn–Mn pairs at 4.52 Å and all at 5.68 Å", "energy_meV_per_magnetic_atom": -1.9}, {"order": "parallel spins", "energy_meV_per_magnetic_atom": 0}]}, "structure": {"cell": {"a": 10.067, "b": 8.132, "c": 8.676, "beta": 116.68}, "sites": [["Na", "8f", 0.137, 0.0532, 0.4404], ["Mn", "4e", 0, 0.5789, 0.25], ["S", "8f", 0.1901, 0.2865, 0.1872], ["O", "8f", 0.1111, 0.1277, 0.141], ["O", "8f", 0.1464, 0.3949, 0.0357], ["O", "8f", 0.1464, 0.2389, 0.7308], ["O", "8f", 0.1543, 0.369, 0.3173]], "relaxed_in": "r²SCAN+U (U = 1.7 eV on Mn)", "starting_structure": "a measured one from the Crystallography Open Database"}, "ground_state": {"method": "r²SCAN+U", "program": "dft", "energy_above_hull_meV_per_atom": 1}, "notes_on_the_results": {"notes": ["By their coarse meshes of k-points, the list's energies can be several meV off.", "Spins are parallel out to 4.52 Å, and opposed in all of the Mn–Mn pairs at 5.68 Å and in all at 6.47 Å. The spins form alternating (100) layers, 4.5 Å apart.", "This is the lowest state found from ten collinear starts. The list's distances and energies, per Mn, are from rougher runs with fewer k-points, on the structure relaxed from parallel spins. With the full k-points, and relaxed only where that promised a gain, this state lies 3.3 meV per Mn below parallel spins. Relaxing this order promised next to no gain, so its structure is the one to which the parallel start relaxed. The list leaves out further states, from −1.8 up."]}}